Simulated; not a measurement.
{"material": "amorphous Al₇₈B₂₂ oxide", "family": "silicate glasses and oxynitrides", "design": {"base": "Al", "second": "B", "second_percent": 22, "third": null, "third_percent": 0, "fourth": null, "fourth_percent": 0, "nitrogen": 0}, "nominal_atomic_percent": {"Al": 31.2, "B": 8.8, "O": 60.0}, "method": "One cell of this glass, which learned potentials quenched from the melt and DFT then relaxed. One cell's values scatter about the glass's. Springs kept the hot anions from pairing. So fast a quench leaves more disorder than a real glass has, and the composition may really crystallise or unmix. VASP then calculated the cells in r²SCAN+rVV10 at one k-point, without spin. A cell counts as relaxed if no force is over 0.15 eV/Å. A learned potential proposes how the ions follow a strain or a field, and directions in which it slides are pinned. That can leave one cell's modulus a fifth too high. The moduli are Voigt's averages, an upper bound. Neighbours are counted within 1.32 times the cation's usual distance to its three nearest anions, and their means are over the cations. The mean bond length averages each kind of bond's median. The formation energy is from the elements' crystals and molecules, whose runs had their own cutoff and k-meshes, with no correction. The electrons' responses are plain r²SCAN's. The spectrum is of independent electrons on a finer mesh, with the empty bands raised by HSE06's shift. Tauc's line is fitted where α is 30,000 to 200,000 per cm, and no gap is given where it ends well below the cells' lowest transitions. The index is at 633 nm, from ε∞ in a finite field, with that spectrum's dispersion.", "check_against_measurements": {"summary": "Against measurements on dense films and bulk glasses of oxides and oxynitrides, this method's mean error, and its root-mean-square error in a change, were: density 1% low and 5% (45 cases); Young's modulus 18% low and 21% (29 cases); index 1% high and 3% (34 cases); dielectric constant κ 3% low and 37% (76 cases); Tauc gap 13% low and 23% (31 cases, and 1 with no value). Over amorphous materials of all sorts, they were 1% high and 2% for 50 bond lengths, and 1% high and 13% for 53 coordination numbers. No formation energy or thermal conductivity was compared.", "properties": {"density": {"bar": "met", "least_change_taken_as_resolved": "12%"}, "Young's modulus": {"bar": "missed, with an error in a change of 21% (23% among films), against a bar of 11% and 64% for predicting no change", "least_change_taken_as_resolved": "26%"}, "refractive index": {"bar": "missed, with an error in a change of 4.1% among films, against a bar of 3.5% and 19% for predicting no change", "least_change_taken_as_resolved": "7%"}, "dielectric constant κ": {"bar": "missed, with an error in a change of 37% (45% among films), against a bar of 15% and 90% for predicting no change", "least_change_taken_as_resolved": "45%"}, "Tauc gap": {"bar": "missed, with an error in a change of 23%, against a bar of 9% and 39% for predicting no change", "least_change_taken_as_resolved": "26%"}, "mean bond length": {"bar": "missed, with an error in a change of 2.7% among films, against a bar of 2% and 22% for predicting no change", "least_change_taken_as_resolved": "4%"}, "mean coordination number": {"bar": "missed, with an error in a change of 13% (15% among films), against a bar of 10% and 69% for predicting no change", "least_change_taken_as_resolved": "17%"}}}, "atoms_in_the_cell": {"Al": 31, "B": 9, "O": 60}, "density_g_per_cm3": 3.019, "youngs_modulus_gpa": 155.013, "mean_coordination": 4.35, "mean_bond_length_angstrom": 1.752, "formation_energy_ev_per_atom": -3.047, "bulk_modulus_gpa": 126.853, "shear_modulus_gpa": 59.789, "failures": [], "structure_from_the_learned_potential": {"cubic_cell_side_angstrom": 10.15, "positions_angstrom": {"Al": [[0.273, 7.009, 3.352], [7.676, 3.092, 9.923], [4.265, 0.614, 5.483], [3.013, 7.898, 1.592], [9.989, 1.725, 3.699], [1.06, 4.453, 4.918], [2.361, 9.884, 3.658], [3.769, 5.259, 6.191], [7.422, 0.571, 1.788], [7.158, 1.727, 4.663], [9.408, 5.033, 7.816], [0.813, 9.535, 1.528], [4.817, 9.959, 1.337], [4.558, 0.123, 8.389], [9.587, 0.314, 6.67], [9.213, 9.305, 4.401], [1.587, 8.733, 8.794], [5.449, 2.769, 7.58], [0.691, 6.286, 0.201], [9.603, 4.46, 2.079], [7.297, 0.279, 8.925], [4.695, 6.769, 4.225], [0.411, 7.768, 6.666], [5.182, 2.932, 2.387], [2.325, 2.735, 7.361], [5.962, 5.289, 8.548], [2.642, 5.294, 2.323], [6.28, 4.135, 5.006], [3.281, 8.432, 6.65], [7.094, 7.8, 2.736], [6.439, 8.925, 5.725]], "B": [[9.527, 2.259, 8.042], [6.78, 4.985, 1.589], [2.757, 2.606, 3.68], [9.226, 8.765, 9.909], [5.297, 7.99, 9.718], [8.849, 4.208, 5.015], [2.919, 1.862, 10.01], [7.822, 6.75, 7.198], [1.066, 2.827, 1.375]], "O": [[9.204, 6.792, 7.087], [3.918, 0.906, 10.079], [6.259, 3.613, 9.06], [8.759, 8.059, 3.237], [1.334, 4.157, 1.522], [3.822, 6.972, 5.787], [0.084, 0.529, 5.067], [0.615, 2.103, 7.47], [9.923, 6.176, 1.745], [3.844, 6.628, 2.731], [3.849, 1.834, 6.816], [5.79, 9.201, 9.205], [5.937, 0.431, 4.838], [6.402, 2.77, 6.103], [0.43, 5.253, 9.034], [4.923, 9.37, 6.671], [1.434, 8.241, 2.666], [3.469, 3.503, 2.867], [6.845, 7.484, 6.739], [5.666, 1.328, 1.849], [5.965, 1.194, 8.192], [8.756, 2.713, 4.775], [8.153, 9.598, 5.828], [2.892, 9.517, 5.274], [8.999, 3.337, 8.691], [1.675, 5.726, 3.834], [7.683, 1.377, 0.2], [3.022, 9.5, 8.109], [3.366, 1.451, 4.041], [2.322, 6.381, 0.869], [6.362, 3.01, 3.65], [1.451, 2.871, 4.085], [3.614, 9.447, 2.515], [0.405, 9.333, 7.516], [9.872, 4.416, 6.139], [9.62, 4.692, 3.842], [0.968, 0.513, 2.852], [6.926, 6.202, 2.095], [2.001, 9.115, 0.34], [2.881, 2.767, 9.012], [5.613, 4.325, 1.428], [4.841, 5.05, 4.753], [9.336, 9.528, 0.916], [4.454, 8.283, 0.588], [7.974, 4.246, 1.15], [2.36, 4.195, 6.24], [6.57, 9.183, 1.756], [7.721, 4.987, 5.213], [9.939, 2.595, 1.944], [6.066, 7.874, 4.217], [4.804, 4.577, 7.409], [0.089, 7.833, 9.632], [8.269, 8.984, 9.025], [1.938, 7.408, 7.462], [8.653, 1.198, 7.864], [5.489, 6.749, 9.278], [0.271, 7.951, 4.954], [7.61, 5.58, 7.979], [8.303, 0.742, 3.34], [1.874, 1.878, 0.82]]}}, "structure_relaxed_by_dft": {"cubic_cell_side_angstrom": 10.136, "positions_angstrom": {"Al": [[0.273, 6.994, 3.346], [7.661, 3.085, 9.913], [4.261, 0.621, 5.48], [3.009, 7.89, 1.598], [9.979, 1.727, 3.695], [1.053, 4.457, 4.912], [2.359, 9.868, 3.657], [3.755, 5.263, 6.189], [7.449, 0.542, 1.764], [7.151, 1.724, 4.653], [9.392, 5.018, 7.81], [0.803, 9.523, 1.532], [4.823, 9.944, 1.339], [4.554, 0.12, 8.386], [9.583, 0.314, 6.657], [9.206, 9.289, 4.39], [1.585, 8.72, 8.787], [5.441, 2.769, 7.561], [0.695, 6.265, 0.196], [9.579, 4.46, 2.075], [7.28, 0.279, 8.899], [4.688, 6.762, 4.22], [0.416, 7.746, 6.659], [5.181, 2.919, 2.372], [2.324, 2.746, 7.355], [5.943, 5.273, 8.545], [2.652, 5.282, 2.311], [6.265, 4.132, 4.994], [3.279, 8.428, 6.645], [7.084, 7.785, 2.735], [6.431, 8.915, 5.718]], "B": [[9.52, 2.254, 8.039], [6.763, 4.981, 1.585], [2.754, 2.608, 3.68], [9.201, 8.745, 9.895], [5.298, 7.978, 9.716], [8.829, 4.21, 5.007], [2.916, 1.857, 9.991], [7.809, 6.736, 7.19], [1.054, 2.82, 1.36]], "O": [[9.196, 6.778, 7.091], [3.915, 0.9, 10.07], [6.247, 3.598, 9.045], [8.751, 8.046, 3.227], [1.333, 4.148, 1.516], [3.82, 6.973, 5.78], [0.096, 0.526, 5.057], [0.625, 2.089, 7.469], [9.915, 6.17, 1.736], [3.841, 6.621, 2.728], [3.84, 1.849, 6.799], [5.789, 9.203, 9.215], [5.932, 0.433, 4.838], [6.402, 2.772, 6.092], [0.447, 5.234, 9.012], [4.918, 9.359, 6.669], [1.432, 8.241, 2.672], [3.466, 3.496, 2.85], [6.832, 7.475, 6.728], [5.677, 1.319, 1.84], [5.951, 1.193, 8.167], [8.744, 2.709, 4.761], [8.147, 9.584, 5.818], [2.886, 9.513, 5.275], [8.989, 3.33, 8.693], [1.678, 5.718, 3.818], [7.678, 1.371, 0.189], [3.016, 9.492, 8.103], [3.37, 1.456, 4.043], [2.322, 6.375, 0.864], [6.357, 3.01, 3.639], [1.445, 2.872, 4.084], [3.615, 9.437, 2.518], [0.404, 9.314, 7.51], [9.853, 4.406, 6.137], [9.603, 4.699, 3.836], [0.978, 0.528, 2.842], [6.914, 6.197, 2.092], [1.986, 9.107, 0.343], [2.888, 2.78, 9.003], [5.596, 4.318, 1.419], [4.822, 5.043, 4.751], [9.305, 9.523, 0.918], [4.442, 8.269, 0.592], [7.964, 4.242, 1.145], [2.347, 4.199, 6.234], [6.564, 9.158, 1.748], [7.7, 4.996, 5.199], [9.914, 2.592, 1.943], [6.058, 7.866, 4.214], [4.786, 4.571, 7.403], [0.084, 7.814, 9.627], [8.25, 8.969, 9.004], [1.943, 7.392, 7.459], [8.641, 1.193, 7.849], [5.492, 6.741, 9.265], [0.268, 7.927, 4.951], [7.597, 5.56, 7.976], [8.299, 0.732, 3.334], [1.852, 1.869, 0.796]]}}, "run_times": ["melt and quench on the learned potential PET-MAD-S 1.6 (with VASP's single points, to correct its pressure), 5 runs (100 atoms): 4,988 to 9,045 s each on 4 vCPUs (AMD EPYC, Intel Xeon).", "r²SCAN+rVV10 relaxation in VASP, 6 runs (100 atoms): 160 to 607 s each on 16 vCPUs (AMD EPYC, Intel Xeon).", "r²SCAN response to a field in VASP, 4 runs (100 atoms): 339 to 872 s each on 16 vCPUs (AMD EPYC, Intel Xeon).", "r²SCAN+rVV10 force constants in VASP, 4 runs (100 atoms): 361 to 646 s each on 16 vCPUs (AMD EPYC, Intel Xeon).", "r²SCAN+rVV10 elastic constants in VASP, 6 runs (100 atoms): 499 to 1,619 s each on 16 vCPUs (AMD EPYC).", "HSE06 levels in VASP, 4 runs (100 atoms): 66 to 142 s each on 16 vCPUs (AMD EPYC, Intel Xeon).", "r²SCAN optical spectrum in VASP, 4 runs (100 atoms): 233 to 579 s each on 16 vCPUs (AMD EPYC, Intel Xeon).", "melt and quench on the learned potential PET-MAD-S 1.6 (100 atoms): 7,659 s on 4 vCPUs (AMD EPYC)."]}